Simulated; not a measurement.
{"property": "migration barrier of a dopant or an impurity", "host": "GaN", "host_structure": "wurtzite", "guest": "Zr", "defect": "interstitial Zr", "charge": 2, "unpaired_electrons": 0, "choice_of_charge": "A rough first look in r²SCAN tried the charges +4, +3 and +2. This one was taken as the lowest of those over part of the gap. It needn't be the stable one at a given Fermi level.", "definition": "The highest point of the lowest path that was found on which the guest can travel without end in at least one direction, counted from the defect's lowest form (a form is a relaxed local minimum), at a fixed charge and spin. As for diffusion in equilibrium, the path needn't pass through that form, though a guest that starts there has to get out of it first. The guest may take a host atom's site while that atom stays beside it (within 3.3 Å for the lowest form, unless the path has a lower one, and about 4.7 Å on the way, or 0.3 Å more in the larger cell). It leaves out the energy to form the defect, and any trapping at others.", "method": "Plane-wave PAW DFT in our DFT code, on the host's r²SCAN lattice, with the supercell fixed and all atoms free. Forms were relaxed from many starts and joined by climbing-image elastic bands, in r²SCAN at 420 eV, in 96 sites with one mean-value k-point. The search then went on from its low forms and hops in 300 sites with one mean-value k-point. In all it took 411 relaxations and 346 bands in r²SCAN. r²SCAN's barrier is from single points on the deciding structures, at 520 eV with 2×2×2 k-points. HSE06's adds to each of those the change from r²SCAN to HSE06 in the 96-site cell, where both relaxed the forms and the bands. HSE06 had no search of its own. The barrier has no spin polarisation. Single points at 420 eV, with the searches' k-points, then tested the lowest form and the highest saddle against r²SCAN's triplet and, if that lay under 2.5 eV above, against a start with opposite spins. Warnings about magnetism can come from those. A charged cell has a uniform background, and no correction, which would nearly cancel in a barrier. There is no zero-point, thermal, spin–orbit or added dispersion term.", "known_errors": "Against measured barriers of interstitials, r²SCAN missed 13 in covalent semiconductors, mostly silicon, by 0.11 eV on average (at worst 0.75 too low); 5 of H, Li and He in TiO₂, SnO₂ and In₂O₃ by 0.42 eV on average (at worst 1.15 too low); and 10 loosely measured ones, most in nitrides, by 0.43 eV on average (at worst 1.15 too low). HSE06 did about as well. None was of a halogen or in HfO₂, ZrO₂ or Al₂O₃, and a measured barrier can include trapping or be along a harder direction. The search can miss a lower form or path. A second one, with other random starts and twice the effort, moved 3 of 97 barriers by over 0.1 eV. VASP, on the same structures, came within 0.02 eV of 18 r²SCAN barriers of closed-shell defects in hosts with a gap, on average, and 0.11 at worst.", "migration_barrier_eV": {"r2SCAN": 1.77, "HSE06": 1.72}, "r2SCAN_barrier_is_for_travel": "within the (0 0 1) plane", "directions": {"about": "These are r²SCAN's as relaxed, and those by extent count from form A. Directions and planes are in the conventional cell, and stand for their equivalents, which together may span more dimensions than one path does. All but the lowest had a lighter search, and so are upper bounds.", "r2SCAN_barriers_by_extent_of_travel_eV": {"within the (0 0 1) plane": 1.77, "in all three dimensions": 2.02}, "if_it_never_rests_on_a_host_site": {"r2SCAN_barrier_eV": 2.89, "from_a_form_whose_r2SCAN_energy_is_eV": 0.42, "which_is": "Zr between the sites. Nearest to the guest are 3 N at 2.06 to 2.15 Å, 1 Ga at 2.37 Å and 2 N at 2.48 Å."}}, "path": {"about": "Structures and energies here are r²SCAN's as relaxed, before the final single points, and energies count from form A. A letter stands for all of a form's copies by symmetry, and a hop may be taken either way. Up to five of the lowest forms are listed, with those on the path. Other atoms than those named may lie well off their sites.", "forms": {"A": {"r2SCAN_energy_eV": 0.0, "is": "Zr 0.5 Å from a site of Ga, with a displaced Ga atom 2.5 Å from it. Nearest to the guest are 3 N at 2.07 to 2.09 Å, 1 Ga at 2.49 Å and 2 N at 2.56 to 2.58 Å."}, "B": {"r2SCAN_energy_eV": 0.06, "is": "Zr on a site of Ga, with a displaced Ga atom 2.6 Å from it. Nearest to the guest are 4 N at 2.06 to 2.26 Å and 1 Ga at 2.56 Å."}, "C": {"r2SCAN_energy_eV": 0.42, "is": "Zr between the sites. Nearest to the guest are 3 N at 2.06 to 2.15 Å, 1 Ga at 2.37 Å and 2 N at 2.48 Å."}, "D": {"r2SCAN_energy_eV": 0.6, "is": "Zr on a site of Ga, with a displaced Ga atom 2.8 Å from it. Nearest to the guest are 4 N at 2.07 to 2.11 Å."}, "E": {"r2SCAN_energy_eV": 0.7, "is": "Zr on a site of Ga, with a displaced Ga atom 2.9 Å from it. Nearest to the guest are 4 N at 2.05 to 2.15 Å."}}, "hops": [{"hop": 1, "between": ["A", "B"], "largest_moves": "N by 0.4 Å, Ga by 0.4 Å and Ga by 0.4 Å", "r2SCAN_energies_along_it_eV": [0.0, 0.03, 0.07, 0.06, 0.06]}, {"hop": 2, "between": ["C", "B"], "largest_moves": "Ga by 2.5 Å and Zr by 1.6 Å", "r2SCAN_energies_along_it_eV": [0.42, 1.03, 1.31, 1.18, 0.52, 0.17, 0.06]}, {"hop": 3, "between": ["C", "C"], "largest_moves": "Zr by 0.9 Å", "r2SCAN_energies_along_it_eV": [0.42, 0.88, 1.77, 0.86, 0.42], "is_the_highest": true, "its_moments_or_occupations_change_on_the_way": true}], "a_sequence_of_hops_that_repeats": [1, 2, 3, 2, 1], "at_the_highest_saddle": "Nearest to the guest are 3 N at 2.14 to 2.24 Å, 4 Ga at 2.43 to 2.67 Å and 3 N at 2.47 to 2.53 Å."}, "other_spins_with_energies_over_this_lowest_form": [{"unpaired_electrons": 2, "lowest_form_eV": {"r2SCAN_in_the_smaller_cell": 1.19}, "top_of_its_path_eV": {"r2SCAN_in_the_smaller_cell": 2.25}}], "r2SCAN_as_relaxed_by_sites_in_the_supercell_eV": {"96": 1.73, "300": 1.77, "96, for the larger cell's form and saddle": 1.72}, "structures": {"about": "The cells are the host's r²SCAN ones. The atoms are those within 4.5 Å of the guest, in Å from it, as r²SCAN relaxed them. The saddle needn't lie beside the lowest form.", "space_group": "P6_3mc (186)", "conventional_cell_ang": [[3.183, 0.0, 0.0], [-1.591, 2.757, 0.0], [0.0, 0.0, 5.183]], "supercell_ang": [[0.0, 0.0, 15.55], [15.915, 0.0, 0.0], [-7.957, 13.783, 0.0]], "lowest_form": ["Zr 0.00 0.00 0.00", "N 0.11 2.05 -0.29", "N -1.72 -1.13 -0.29", "N 1.80 -1.04 -0.14", "Ga -1.50 0.86 1.79", "N 0.06 -0.04 -2.56", "N 0.08 -0.05 2.58", "Ga 1.76 -1.02 -2.12", "Ga 0.09 1.93 -2.23", "Ga -1.63 -1.04 -2.23", "Ga -1.56 2.82 0.35", "Ga -3.22 -0.07 0.35", "Ga 1.71 2.79 0.50", "Ga -1.56 -2.88 0.50", "Ga 3.31 -0.04 0.53", "Ga 1.69 -2.85 0.53", "N -3.18 1.84 -0.20", "Ga 1.70 -0.98 3.13", "N 3.25 1.80 -0.13", "N 0.07 -3.72 -0.13", "Ga 0.23 1.87 3.28", "Ga -1.50 -1.14 3.28", "N -1.53 2.69 2.53", "N -3.10 -0.02 2.53", "N 1.70 2.74 2.46", "N -1.53 -2.84 2.46", "N 3.26 -0.04 2.48", "N 1.66 -2.80 2.48", "N -1.56 2.76 -2.76", "N -3.17 -0.03 -2.75", "Ga -3.16 1.82 -2.15", "N 3.27 -0.03 -2.73", "N 1.66 -2.82 -2.73", "N 1.71 2.76 -2.77", "N -1.54 -2.86 -2.77", "Ga 3.26 1.81 -2.09", "Ga 0.06 -3.73 -2.09"], "highest_saddle": ["Zr 0.00 0.00 0.00", "N -0.14 1.70 1.30", "N 1.41 -0.98 1.29", "N -1.73 -1.01 1.00", "Ga -0.06 1.98 -1.42", "Ga 1.69 -1.05 -1.41", "N -1.75 0.76 -1.57", "N -0.21 -1.90 -1.57", "N 1.57 0.90 -1.77", "Ga -1.99 -1.16 -1.09", "Ga 1.59 0.91 1.95", "Ga -1.84 0.88 1.83", "Ga -0.16 -2.04 1.83", "N 3.05 1.76 1.04", "Ga 3.09 1.78 -0.92", "Ga -3.33 1.74 -0.91", "Ga -0.15 -3.76 -0.91", "N -3.35 1.75 1.05", "N -0.15 -3.78 1.05", "Ga -0.14 3.59 1.70", "Ga 3.04 -1.92 1.70", "Ga -1.78 0.81 -3.56", "Ga -0.18 -1.95 -3.56", "Ga 1.50 0.86 -3.70", "N -0.14 3.77 -1.68", "N 3.20 -2.01 -1.67", "N 1.47 0.84 3.81", "N -1.77 0.81 3.73", "N -0.18 -1.95 3.73", "Ga -3.35 -1.94 1.68", "N -3.50 -2.03 -1.63"]}, "warnings_in_any_run_including_those_set_aside": {"cutoff_below_recommended": "The cutoff of 420 eV is below the recommended 500 eV.", "changed_orbitals": "An atom's p, d or f electrons moved to other orbitals or atoms between two SCF runs.", "neb_end_point": "The last end point is at least 0.960 eV higher than another geometry on the same side of the energy maximum, so the barrier from this end point is underestimated.", "neb_electronic_states": "The barrier may be based on energies from two different electronic states.", "barrier_in_doubt": "The path is highest at an end point, so it has no barrier, to the accuracy of force_tolerance.", "lost_moment": "An atom or the cell lost its initial magnetic moment.", "changed_spin": "The magnetic moment of an atom or the cell changed by 0.1 Bohr magnetons between two SCF runs."}, "run_times": ["a first look at one charge, with several r²SCAN relaxations side by side, in our DFT code (97 atoms): 418 s on 16 vCPUs (AMD EPYC).", "a stretch of the search, which is many r²SCAN relaxations and elastic bands, in our DFT code, 22 runs (97 to 301 atoms): 3,086 to 7,481 s each on 16 vCPUs (AMD EPYC, Intel Xeon).", "r²SCAN single point, in our DFT code, 6 runs (97 atoms): 17 to 26 s each on 16 vCPUs (AMD EPYC).", "r²SCAN single point, at the higher cutoff and on the finer mesh, in our DFT code, 5 runs (301 atoms): 394 to 445 s each on 16 vCPUs (AMD EPYC).", "relaxations in r²SCAN and then in HSE06, in our DFT code, 2 runs (97 atoms): 81 to 93 s each on 16 vCPUs (AMD EPYC).", "elastic bands in r²SCAN and then in HSE06, with their ends' relaxations, in our DFT code, 3 runs (97 atoms): 714 to 1,005 s each on 16 vCPUs (AMD EPYC).", "HSE06 single point, in our DFT code (97 atoms): 161 s on 16 vCPUs (Intel Xeon).", "r²SCAN single points that test a closed shell against spin-polarised states, in our DFT code (301 atoms): 1,140 s on 16 vCPUs (AMD EPYC).", "r²SCAN and HSE06 single points that test a closed shell against spin-polarised states, in our DFT code, 2 runs (97 atoms): 515 to 590 s each on 16 vCPUs (AMD EPYC)."]}